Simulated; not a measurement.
{"formula": "AgNbO3", "space_group": "Pm-3m", "property": "refractive index and optical absorption", "method": {"name": "r²SCAN by independent particles, moved to HSE06's gap, without excitons, local fields, phonons or spin–orbit coupling", "program": "dft", "known_error": "In our tests on 54 crystals with direct gaps over 1.2 eV, it missed the refractive index measured below the gap by 3% on average, while Abbe numbers were about a quarter too high, and absorption near the edge was often only half the measured."}, "notes": ["The onsets share the error of HSE06's gap. In our tests on 25 oxides of early transition metals to which it gave 2 to 4 eV, HSE06 missed the measured gap, mostly an edge of absorption, by 0.4 eV on average, and was usually too wide.", "The remaining notes are on the crystal's structure and ground state.", "A real form can lie above another if it is made at high pressure or temperature. DFT can also misrank two forms, as r²SCAN puts rutile above anatase, and hcp Co above bcc.", "r²SCAN puts Cu's and Ag's filled d levels too high, so such a compound's gap is typically 0.8 to 1.5 eV too narrow, and can close."], "structure": {"cell": {"a": 3.961}, "sites": [["Ag", "1a", 0, 0, 0], ["Nb", "1b", 0.5, 0.5, 0.5], ["O", "3c", 0, 0.5, 0.5]], "relaxed_in": "r²SCAN", "starting_structure": "a calculated one from the Materials Project"}, "values": {"refractive_index_at_long_wavelengths": 2.42, "electronic_permittivity": 5.84, "refractive_index_at_589_nm": 2.56, "abbe_number": 12, "onset_of_direct_absorption_at_1_per_μm_eV": 3.02, "onset_above_band_gap_eV": 0.3, "onset_of_direct_absorption_at_10_per_μm_eV": 3.26, "direct_absorption_at_589_nm_per_μm": 0, "efficiency_of_an_ideal_solar_cell_0.5_μm_thick_by_direct_absorption_percent": 3.8}, "ground_state": {"method": "r²SCAN", "program": "dft", "energy_above_hull_meV_per_atom": 45, "magnetic_order": "none"}, "notes_on_the_results": {"notes": ["Every transition is moved up by 1.03 eV, which makes the least direct gap 3.02 eV, as in HSE06. The band gap in HSE06 is 2.71 eV, and without phonons nothing is absorbed between the two.", "The transition across r²SCAN's least direct gap, at X, is allowed: its Kane energy 2|p|²/m is 1.76 eV, as a mean over polarisations. That is summed over the 2 transitions within about 0.03 eV of the lowest.", "Up to 10 eV, the mean ε₂, smoothed, has a peak of 7.6 at 6.1 eV.", "Sunlight (AM1.5G) offers 3.9 mA/cm² above the band gap of 2.71 eV, of which a film 500 nm thick on a mirror, with no reflection at its front, absorbs 1.7 by direct transitions. With only the radiative loss of a perfect absorber with that gap, a film's efficiency would be 3.8%. With so indirect a gap a real film also absorbs with a phonon's help, as silicon does, and could be far more efficient.", "The remaining notes are on the crystal's structure and ground state.", "The crystal lies 45 meV per atom above another structure of this formula, one built by analogy in space group C2/m."]}, "run_times": {"this_property": ["HSE06 single point with band energies (5 atoms, 128 k-points, bands at 1 k-point): 9 s on 16 vCPUs (AMD EPYC).", "r²SCAN single point with independent-particle optics, 2 runs (5 atoms, 256 k-points): 4 s (1 k-point for the optics, 13 empty bands) and 9 s (20 empty bands) on 4 vCPUs (AMD EPYC).", "Together these used 3.3 vCPU-minutes."]}}